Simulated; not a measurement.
{"formula": "Ca4AsSe2I", "space_group": "P2/m", "property": "band gap", "method": {"name": "HSE06, without phonons or spin–orbit coupling, but for the values that name the coupling", "program": "dft", "known_error": "In our tests on 150 semiconductors to which it gave 1 to 4 eV, HSE06 missed the measured gap by 0.3 eV on average, and was up to about 1 eV too narrow in ionic ones."}, "notes": ["The change that spin–orbit coupling makes to the gap is from HSE06 made self-consistent with it."], "values": {"band_gap_eV": 1.28, "gap_type": "direct", "valence_top_at": "Γ", "conduction_bottom_at": "Γ", "least_direct_gap_eV": 1.28, "band_gap_with_spin_orbit_eV": 1.25, "least_direct_gap_with_spin_orbit_eV": 1.25}, "structure": {"cell": {"a": 7.366, "b": 4.278, "c": 7.423, "beta": 108.74}, "sites": [["Ca", "2m", 0.2673, 0, 0.7813], ["Ca", "2n", 0.2495, 0.5, 0.2294], ["As", "1a", 0, 0, 0], ["Se", "1e", 0.5, 0.5, 0], ["Se", "1g", 0.5, 0, 0.5], ["I", "1f", 0, 0.5, 0.5]], "relaxed_in": "r²SCAN+rVV10", "starting_structure": "a calculated one from the Alexandria database"}, "ground_state": {"method": "r²SCAN+rVV10", "program": "dft", "energy_above_hull_meV_per_atom": 65, "band_gap_eV": 0.86, "band_gap_with_spin_orbit_eV": 0.83, "magnetic_order": "none"}, "run_times": {"this_property": ["HSE06 single point with band energies (8 atoms, 80 k-points, bands at 5 k-points): 46 s on 16 vCPUs (Intel Xeon).", "HSE06 single point (8 atoms, 16 k-points): 27 s on 16 vCPUs (Intel Xeon).", "HSE06+SOC single point (8 atoms, 16 k-points): 76 s on 16 vCPUs (Intel Xeon).", "Together these used 40 vCPU-minutes."]}}